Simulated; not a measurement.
{"property": "segregation of a dopant, solute or vacancy to a planar fault", "host": "Zr", "host_structure": "hcp", "fault": "I2 stacking fault on (0 0 0 1)", "guest": "W on a site of Zr", "series": ["Guests on sites of Zr at the I2 stacking fault on (0 0 0 1) in hcp Zr"], "definition": "A segregation energy is that of the cell with the guest at a site, less that with it at the reference, 11.6 Å from the fault's middle. A negative one means that the fault binds the guest.", "method": "r²SCAN, with plane waves and PAW, in a fixed periodic cell of 120 sites, in which the faults lie 26 Å apart and the guest 11.2 Å from its images. The learned potential PET-MAD, which knows no charge, relaxed 12 starts, with the guest or its neighbours pushed off each site. r²SCAN relaxed every atom, from each ideal site, keeping each start's symmetry. The plane waves faded out smoothly about a cutoff of 330 eV, with Gaussian smearing of 0.2 eV, and energies are taken to zero width. It was relaxed on 3×3×1 k-points, and its energy is on 6×6×2. The DFT code's search for lower electronic states ran on each final structure, on the coarser mesh, and included magnetic ones. PBEsol and RPBE repeated the main sites as single points on r²SCAN's structures, at 330 and 330 eV. The structures were scaled by 0.986 for PBEsol and 1.007 for RPBE, which brings the pure host to that functional's own volume. There is no spin–orbit coupling, and no vibration or temperature. Neighbours are listed out to 3.89 Å, or to 1.22 times the nearest one's distance if that is more. As the guest left the centre of a far site, it was also pushed that way at each site where it had stayed at the centre, and the opposite way to its move at every site, and relaxed again.", "known_errors": "No segregation energy has been checked directly. The changes that they imply in an intrinsic fault's energy missed their check against four measured alloys of Cu and Ag, with 5 to 10% of solute: all fell, as measured, but the median error was 75% (8 mJ/m²), and the three of Cu fell too far. Wider or longer cells, or denser k-meshes, moved the energies of ten substitutional solutes in nonmagnetic elemental metals by 0.005 eV (5%) on average, and at most by 0.02. Larger cells weren't tried in compounds. A search with three times the starts and no symmetry changed one of 13 cases drawn at random, none of them an interstitial, by over 0.01 eV. That was Ni in TiN, by 0.06, which can leave its site in several directions. A metal's expansion is an estimate, corrected by the finer mesh's stress and a guessed stiffness, and can differ by 0.05 Å from its relaxed structure's.", "doubts": ["Some of these results are doubtful; see the notes after them."], "segregation_energy_on_the_site_nearest_the_fault's_middle_eV": {"r2SCAN": -0.213, "PBEsol": -0.143, "RPBE": -0.159}, "agreement": "The methods agree on the sign. They span 0.07, or 41% of their mean size.", "lowest_site_near_the_fault": {"height_ang": -3.88, "segregation_energy_eV": {"r2SCAN": -0.255, "PBEsol": -0.178, "RPBE": -0.17}}, "sites": [{"height_ang": -1.29, "segregation_energy_eV": {"r2SCAN": -0.213, "PBEsol": -0.143, "RPBE": -0.159}, "r2SCAN": {"without_the_guest": {"stacking": "cubic", "neighbours_ang": "6 Zr at 3.195, 6 Zr at 3.245"}, "neighbours_ang": "3 Zr at 3.079, 2 Zr at 3.085, 1 Zr at 3.126, 4 Zr at 3.184, 2 Zr at 3.192", "move_off_the_site_ang": 0.02, "segregation_on_the_coarser_mesh_eV": -0.205}}, {"height_ang": -3.88, "segregation_energy_eV": {"r2SCAN": -0.255, "PBEsol": -0.178, "RPBE": -0.17}, "r2SCAN": {"without_the_guest": {"stacking": "hexagonal", "neighbours_ang": "6 Zr at 3.195, 6 Zr at 3.245"}, "neighbours_ang": "2 Zr at 2.926, 2 Zr at 2.999, 1 Zr at 3.023, 1 Zr at 3.089, 2 Zr at 3.095, 2 Zr at 3.103, 2 Zr at 3.706", "move_off_the_site_ang": 0.35, "segregation_on_the_coarser_mesh_eV": -0.258}}, {"height_ang": -9.04, "segregation_energy_eV": {"r2SCAN": -0.009}, "r2SCAN": {"without_the_guest": {"stacking": "hexagonal", "neighbours_ang": "6 Zr at 3.185, 6 Zr at 3.245"}, "neighbours_ang": "2 Zr at 3.030, 2 Zr at 3.050, 2 Zr at 3.064, 1 Zr at 3.142, 2 Zr at 3.149, 1 Zr at 3.154, 2 Zr at 3.383", "move_off_the_site_ang": 0.2, "segregation_on_the_coarser_mesh_eV": -0.01}}, {"height_ang": -11.62, "role": "the reference", "stands_at_eV": 0.0, "r2SCAN": {"without_the_guest": {"stacking": "hexagonal", "neighbours_ang": "6 Zr at 3.187, 6 Zr at 3.245"}, "neighbours_ang": "2 Zr at 3.030, 2 Zr at 3.055, 2 Zr at 3.060, 2 Zr at 3.156, 2 Zr at 3.164, 2 Zr at 3.364", "move_off_the_site_ang": 0.19}}], "change_in_the_fault's_energy_for_each_percent_of_those_sites_mJ_per_m2": {"about": "It's an estimate for dilute guests spread at random, with no segregation. One part sums the energies on the 4 atomic planes of Zr nearest the fault, and is uncertain by about 0.6, from the reference alone. The other is from the clean fault's energies in the DFT code under biaxial strains of ±2%, as each per cent changes the lattice by −0.14%, taken as alike along all axes.", "r2SCAN": -17.6, "its_parts": {"from_the_sites": -16.5, "from_the_lattice": -1.2}}, "relaxation_volume_at_the_reference_from_the_cell's_pressure_r2SCAN_ang3": -9.9, "clean_fault_r2SCAN": {"energy_mJ_per_m2": 286, "expansion_along_the_normal_ang": 0.04, "volume_for_each_site_ang3": 23.54}, "perfect_crystal_r2SCAN": {"space_group": "P6_3/mmc (194)", "unstrained_cell_to_which_the_indices_refer": {"a_ang": 3.245, "b_ang": 3.245, "c_ang": 5.155, "alpha": 90.0, "beta": 90.0, "gamma": 120.0}, "bulk_modulus_at_fixed_shape_and_sites_GPa": 95}, "structures_r2SCAN": {"about": "The atoms are those nearest the guest, in Å from it, with z along the fault's normal.", "cell_ang": [[9.734, -5.62, 0.0], [0.0, 11.24, 0.0], [-1.622, -0.937, 25.819]], "at_a_height_of_-1.29_ang": ["W 0.000 0.000 0.000", "Zr -1.530 -0.883 -2.521", "Zr 0.028 -1.808 2.492", "Zr -1.552 0.929 2.492", "Zr 1.549 -0.883 -2.518", "Zr 0.010 1.783 -2.518", "Zr 1.615 0.933 2.509", "Zr -1.591 -2.756 -0.020", "Zr -3.182 0.000 -0.020", "Zr 1.593 2.759 -0.016", "Zr 3.186 0.000 -0.016", "Zr 1.604 -2.760 -0.019", "Zr -1.588 2.769 -0.019", "Zr -3.242 -1.872 2.593", "Zr 0.009 -3.789 -2.599", "Zr -3.277 1.902 -2.599", "Zr 3.298 -1.873 2.598", "Zr 0.027 3.793 2.598", "Zr 3.294 1.902 -2.599", "Zr 0.014 0.008 -5.164", "Zr -1.593 -0.920 5.139", "Zr 1.644 -0.920 5.142", "Zr 0.025 1.883 5.142", "Zr -1.603 -4.642 2.569", "Zr -4.821 0.933 2.569", "Zr 1.659 -4.642 2.570", "Zr -3.191 3.758 2.570", "Zr 3.258 -3.716 -2.578", "Zr -1.589 4.680 -2.578", "Zr 4.855 -0.948 -2.576"], "at_the_reference": ["W 0.000 0.000 0.000", "Zr 1.443 2.664 -0.003", "Zr 3.029 -0.082 -0.003", "Zr 1.393 -1.010 2.524", "Zr -0.178 1.712 2.524", "Zr 1.394 -1.009 -2.530", "Zr -0.176 1.712 -2.530", "Zr 1.373 -2.841 -0.004", "Zr -1.774 2.610 -0.004", "Zr -1.703 -0.983 2.477", "Zr -1.701 -0.982 -2.481", "Zr -1.729 -2.886 -0.004", "Zr -3.364 -0.055 -0.004", "Zr 3.098 1.789 2.570", "Zr 3.099 1.789 -2.576", "Zr -0.175 -3.896 2.589", "Zr -3.462 1.797 2.589", "Zr -0.172 -3.895 -2.594", "Zr -3.459 1.798 -2.594", "Zr -0.184 -0.106 5.135", "Zr -0.181 -0.105 -5.146", "Zr 4.680 -1.031 2.568", "Zr 1.447 4.568 2.568", "Zr 4.680 -1.028 -2.573", "Zr 1.450 4.568 -2.573", "Zr 4.717 2.724 -0.004", "Zr -0.158 5.504 -0.004", "Zr 4.688 -2.889 -0.004", "Zr 3.059 -3.823 2.548", "Zr -1.781 4.560 2.548"]}, "notes_on_the_results": {"doubts": ["The lowest form found isn't the same at every site, so a lower one may have been missed at some."]}, "run_times": ["r²SCAN relaxation of the perfect crystal, in the DFT code (2 atoms): 15 s on 8 vCPUs (AMD EPYC).", "r²SCAN relaxation of a fault, with single points of it and of the perfect crystal, in the DFT code (10 atoms): 122 s on 16 vCPUs (AMD EPYC).", "a search of a guest's sites and forms on the learned potential PET-MAD (120 atoms): 29 s on 16 vCPUs (Intel Xeon).", "r²SCAN runs of the wide cell without a guest, in the DFT code, 2 runs (120 atoms): 191 to 317 s each on 16 vCPUs (AMD EPYC 9755, Intel Xeon Platinum 8259CL).", "r²SCAN relaxation and single point of a guest at one site, in the DFT code, 8 runs (120 atoms): 1,119 to 2,258 s each on 16 vCPUs (AMD EPYC, AMD EPYC 9755, Intel Xeon, Intel Xeon 6975P-C, Intel Xeon Platinum 8488C).", "PBEsol search for the perfect crystal's volume, in the DFT code (2 atoms): 27 s on 8 vCPUs (Intel Xeon).", "PBEsol single points on r²SCAN's structures, in the DFT code, 3 runs (120 atoms): 552 to 1,310 s each on 16 vCPUs (Intel Xeon, Intel Xeon 6975P-C).", "RPBE search for the perfect crystal's volume, in the DFT code (2 atoms): 25 s on 8 vCPUs (Intel Xeon).", "RPBE single points on r²SCAN's structures, in the DFT code, 3 runs (120 atoms): 621 to 1,253 s each on 16 vCPUs (AMD EPYC 9755, Intel Xeon 6975P-C, Intel Xeon Platinum 8488C)."]}